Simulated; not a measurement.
{"formula": "Mg2Sn3O8", "space_group": "C2/m", "property": "band gap under pressure", "method": {"name": "r²SCAN, from cells of slightly less and more volume with the shape and atoms relaxed, at 0 K", "program": "dft", "known_error": "In our tests of r²SCAN on nine mostly stiff crystals without moments, the gap's dE/d ln V was on average 1.0 eV from the measured one and its dE/dP 7 meV per GPa, though a soft crystal's error per GPa can be many times that."}, "notes": ["The slopes leave out spin–orbit coupling, which can change them.", "The remaining notes are on the crystal's structure and ground state.", "The gap in r²SCAN is typically 20 to 30% too narrow, by our tests."], "structure": {"cell": {"a": 10.017, "b": 6.127, "c": 5.353, "beta": 100.27}, "sites": [["Mg", "4i", 0.2951, 0, 0.9226], ["Sn", "2a", 0, 0, 0], ["Sn", "4h", 0, 0.2576, 0.5], ["O", "4i", 0.1046, 0, 0.364], ["O", "4i", 0.3946, 0, 0.6333], ["O", "8j", 0.124, 0.2271, 0.8625]], "relaxed_in": "r²SCAN", "starting_structure": "a calculated one from the Materials Project"}, "values": {"gap_slope_with_pressure_meV_per_GPa": 38.1, "gap_slope_with_log_volume_eV": -4.69, "least_direct_gap_slope_with_log_volume_eV": -4.45, "hydrostatic_bulk_modulus_GPa": 123}, "ground_state": {"method": "r²SCAN", "program": "dft", "energy_above_hull_meV_per_atom": 90, "band_gap_eV": 3.13, "band_gap_with_spin_orbit_eV": 3.13, "magnetic_order": "none"}, "notes_on_the_results": {"notes": ["With 2% less and more volume (steps of 0.02 in ln V), and the shape and atoms relaxed, the pressure changes by +2.56 and −2.37 GPa, which is a bulk modulus of 123 GPa. Each 1% of volume changes a by 0.56%, b by 0.26% and c by 0.21%, and the angles too.", "The r²SCAN gap changes by +93 meV when squeezed and by −94 meV when stretched, so dE/d ln V is −4.69 eV and dE/dP is 38.1 meV per GPa.", "The least direct gap changes by +89 meV when squeezed and by −90 meV when stretched, so its dE/d ln V is −4.45 eV and its dE/dP is 36.2 meV per GPa.", "The remaining notes are on the crystal's structure and ground state.", "Another structure of this formula, one from the Materials Project in space group P6_3mc, lies 24 meV per atom below the crystal."]}, "run_times": {"this_property": ["r²SCAN relaxation in a fixed cell, 7 runs (13 atoms, 240 k-points): from 9 s (2 steps) to 15 s (5 steps) on 16 vCPUs (AMD EPYC), summing to 90 s.", "r²SCAN single point with band energies, 3 runs (13 atoms, bands at 78 k-points): from 13 s (72 k-points) to 14 s (60 k-points) on 4 vCPUs (AMD EPYC), summing to 40 s.", "Together these used 27 vCPU-minutes."]}}